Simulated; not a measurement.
{"material": "amorphous SiO₂/largely crystalline HfO₂ with an oxide layer of 75% Ga and 25% Sm", "family": "dipole layers between amorphous silica and largely crystalline hafnia", "design": {"dopant": "Ga", "codopant": "Sm", "share": 25}, "added_cations_1e14_per_cm2": {"Ga": 5.44, "Sm": 1.81}, "method": "Learned potentials made this structure. NEP89 quenched the two films, and PET-MAD relaxed them, and then, with every mass set to 25 u, melted the middle of the stack at 5000 K, held it at 3200 K for 4.5 ps, cooled it to 1400 K in 9 ps and then to 100 K, and relaxed it. r²SCAN in our DFT code at 500 eV (PAW, Γ point, dipole correction) then relaxed it for up to 12 steps, towards 0.12 eV/Å. Atoms tagged 0 stayed where the potentials put them, and those tagged 2 moved as one body. The undoped stacks' and crystalline oxides' values were calculated beforehand in our DFT code, with the same PAW files. A threshold shift is the vacuum step of a blank, which is the same stack with a layer of HfO₂, less this stack's. The learned potential is poor for open 4f shells, so it melted Y in place of Sm, and only the DFT relaxation tells the two apart. There Sm is trivalent, with its 4f electrons held in the core, so their levels are left out of the gap.", "check_against_measurements": "This method missed its check: for six elements, differences between mean shifts were 0.32 V off, where 0.25 was allowed and predicting no change gives 0.44. That supports a large change's direction, and not its size. The other quantities are unchecked. No measured shift was compared for Ga. No measured shift was compared for Sm.", "limits": "There is no silicon channel, gate metal or fixed charge, and the layer was put at the interface by hand. The potentials have no explicit long-range electrostatics. PET-MAD's energies favour large dipoles more than r²SCAN's do, so it probably exaggerates differences between layers. The slab's free faces can set its gap. The melt's height is fixed by an assumed volume for each oxide, which the added thickness mostly repeats.", "note": "This is one small glass. Its step scatters from glass to glass by 0.6 to 1.2 V, depending on the layer, so only the mean of many is a prediction. A state's shares are as our DFT code divides it among the atoms, and another division would give other shares.", "caution": "Some of these results are doubtful; see the notes after them.", "zero_of_the_shifts": "The blank only adds HfO₂ to HfO₂, which should shift nothing, yet its vacuum step lies 0.26 ± 0.05 V from that of the stack with no layer, for an unknown cause. So the zero of these shifts is unsure by about that much, and those from the blank were mostly more negative than the measured ones. This layer's mean shift is negative from the blank and positive from the stack with no layer, so the calculation doesn't show which way it moves a threshold.", "threshold_shift_of_all_cells_V": {"mean": -0.118, "standard_error": 0.086, "cells": 127, "mean_from_the_stack_with_no_layer": 0.145}, "r2SCAN": {"vacuum_step_hafnia_less_silica_eV": -1.265, "slab_gap_eV": 4.308, "highest_filled_state_shares": {"O": 0.95, "Si": 0.0, "Hf": 0.03, "Sm": 0.01, "Ga": 0.02}, "lowest_empty_state_shares": {"O": 0.4, "Si": 0.0, "Hf": 0.6, "Sm": 0.0, "Ga": 0.0}, "threshold_shift_V": -0.565, "largest_force_left_eV_per_angstrom": 0.078, "dopants": {"Ga": {"effective_coordination_number": 4.19, "oxygen_bond_angstrom": 1.887, "share_of_its_oxygens_on_Si": 0.27, "share_of_its_oxygens_on_Hf": 0.73}, "Sm": {"effective_coordination_number": 4.86, "oxygen_bond_angstrom": 2.32, "share_of_its_oxygens_on_Si": 0.5, "share_of_its_oxygens_on_Hf": 0.5}}, "Si_O_Si_bridges": 44, "oxygens_on_one_Si": 8, "O_O_bonds": 0}, "structure_from_the_learned_potentials": {"cell_angstrom": [10.5, 10.5, 29.0], "elements": "O O Si O O Si O O O O Si Si O Si O O Si Si Si O Si O O O Si Si O O O O Si Si O O O O Si O O O O O Si O Si Si O Si O O O O Si O O O O O O O O Si O Si Si Si O O Si O O O O O Hf O O O O O O Hf Hf Hf Hf O Hf Hf O O O O O O O Hf O Hf O O O O O O Hf O Hf Hf O O Hf O Hf O O O O O Hf Hf Hf O O Hf O O O Hf O O O Hf Hf O O Hf O O O O Hf Hf O O Sm Ga O Ga O O O Sm O O Ga O O O O O O Ga Ga Ga", "tags": "10011100110111100111001010010100011010000001010000110001011001111111010121122121211112211111222221211221122211222122111111112222111221221211222211111111111111111111", "positions_angstrom": [[7.859, 6.411, 13.048], [4.109, 6.675, 7.583], [1.584, 4.051, 8.107], [8.294, 8.615, 14.354], [5.96, 5.457, 11.722], [2.447, 4.917, 10.919], [2.352, 7.379, 5.83], [8.678, 5.124, 7.724], [3.722, 1.47, 10.534], [9.015, 3.449, 9.872], [1.629, 8.667, 6.551], [7.132, 4.978, 12.738], [1.865, 8.167, 13.578], [0.946, 9.497, 9.289], [6.23, 8.646, 12.476], [1.655, 8.47, 8.177], [7.398, 9.168, 8.64], [2.316, 9.773, 13.692], [7.09, 7.796, 13.602], [3.735, 9.896, 12.858], [3.836, 0.393, 6.408], [2.869, 3.189, 7.639], [2.815, 5.642, 14.082], [0.127, 3.354, 7.942], [2.631, 6.859, 12.989], [7.943, 5.652, 6.36], [7.91, 9.407, 5.54], [10.315, 0.154, 8.835], [6.96, 10.434, 7.72], [10.48, 9.137, 10.602], [5.672, 6.67, 8.003], [6.789, 10.482, 6.099], [5.194, 10.15, 5.858], [2.268, 10.156, 9.852], [3.941, 7.443, 12.199], [5.534, 3.272, 6.765], [9.424, 10.391, 10.238], [0.074, 8.82, 6.063], [6.182, 8.06, 8.699], [6.534, 6.389, 6.672], [7.602, 4.289, 5.487], [2.514, 9.981, 6.156], [3.943, 3.288, 6.409], [4.701, 9.564, 10.439], [9.007, 8.393, 6.266], [4.674, 8.904, 11.978], [3.984, 0.674, 8.014], [2.973, 6.073, 6.577], [8.116, 2.613, 7.39], [3.692, 1.853, 5.655], [10.382, 2.99, 12.546], [1.572, 4.316, 9.726], [9.042, 3.619, 8.238], [3.614, 4.779, 5.755], [7.008, 1.477, 5.454], [3.769, 5.572, 10.264], [8.846, 6.849, 5.713], [1.716, 6.035, 11.847], [8.014, 3.765, 12.142], [8.65, 8.45, 7.864], [5.913, 5.393, 8.971], [3.761, 0.17, 9.618], [6.056, 7.626, 18.108], [9.182, 2.867, 11.405], [4.249, 2.611, 11.483], [5.261, 4.963, 10.356], [6.448, 4.435, 14.126], [5.279, 3.365, 10.464], [7.038, 2.917, 6.224], [7.942, 9.741, 10.036], [1.665, 5.462, 7.329], [4.806, 2.309, 12.927], [0.416, 6.106, 23.539], [1.515, 5.952, 19.149], [2.668, 4.317, 19.4], [8.056, 7.847, 21.53], [5.336, 0.852, 21.726], [6.607, 2.414, 16.201], [8.101, 2.595, 23.485], [3.972, 9.771, 19.926], [0.411, 2.606, 23.544], [7.962, 0.592, 16.034], [2.414, 7.919, 19.305], [10.481, 6.091, 17.763], [5.426, 5.658, 18.436], [0.409, 9.608, 23.546], [6.809, 4.346, 23.112], [7.832, 7.778, 19.363], [1.436, 9.751, 19.59], [8.872, 1.057, 14.411], [10.414, 6.599, 15.653], [6.747, 9.466, 19.671], [8.056, 4.344, 21.527], [8.101, 9.592, 23.491], [5.336, 4.351, 21.722], [1.558, 7.857, 23.117], [0.086, 0.854, 21.728], [2.545, 0.923, 19.364], [2.806, 7.863, 21.53], [3.895, 2.55, 19.823], [6.055, 7.372, 14.77], [8.056, 0.843, 21.532], [5.336, 7.855, 21.724], [6.831, 6.037, 19.826], [5.054, 2.484, 17.618], [0.084, 7.856, 21.73], [4.22, 2.602, 22.011], [6.807, 7.847, 23.115], [9.191, 3.807, 15.491], [8.548, 7.404, 17.347], [1.556, 0.856, 23.12], [8.106, 6.091, 23.485], [9.472, 2.601, 22.014], [8.871, 2.539, 19.98], [5.66, 2.6, 23.539], [2.852, 9.608, 23.49], [3.967, 4.328, 17.843], [1.355, 2.822, 19.02], [8.091, 4.387, 19.497], [7.943, 0.757, 19.425], [0.074, 2.773, 17.273], [9.371, 4.309, 18.012], [3.65, 8.243, 17.881], [5.193, 9.589, 18.271], [2.807, 4.354, 21.526], [2.857, 6.106, 23.48], [2.854, 2.61, 23.488], [9.474, 6.1, 22.013], [6.199, 1.052, 18.51], [8.902, 1.423, 17.632], [0.746, 7.983, 17.978], [9.47, 9.603, 22.017], [6.805, 0.846, 23.117], [6.644, 9.608, 16.588], [5.663, 6.1, 23.536], [4.224, 6.103, 22.008], [9.322, 6.217, 19.765], [0.086, 4.351, 21.728], [3.98, 6.079, 19.866], [3.798, 0.748, 17.729], [1.561, 4.354, 23.115], [4.219, 9.604, 22.015], [5.659, 9.6, 23.543], [2.807, 0.86, 21.533], [0.488, 4.71, 14.684], [0.018, 1.504, 13.78], [3.764, 2.527, 15.901], [0.145, 9.745, 18.107], [9.176, 1.214, 11.162], [9.244, 9.629, 19.512], [3.024, 3.704, 11.883], [4.27, 3.857, 14.258], [6.343, 3.781, 18.719], [2.605, 10.116, 15.238], [6.808, 7.519, 16.399], [9.642, 9.769, 16.478], [1.178, 0.862, 17.564], [0.949, 2.309, 15.312], [6.599, 5.484, 16.696], [1.054, 4.55, 16.812], [1.156, 0.248, 13.132], [2.474, 1.17, 16.098], [9.502, 8.153, 15.662], [7.413, 4.072, 15.74]]}, "structure_after_r2SCAN": {"cell_angstrom": [10.5, 10.5, 29.0], "elements": "O O Si O O Si O O O O Si Si O Si O O Si Si Si O Si O O O Si Si O O O O Si Si O O O O Si O O O O O Si O Si Si O Si O O O O Si O O O O O O O O Si O Si Si Si O O Si O O O O O Hf O O O O O O Hf Hf Hf Hf O Hf Hf O O O O O O O Hf O Hf O O O O O O Hf O Hf Hf O O Hf O Hf O O O O O Hf Hf Hf O O Hf O O O Hf O O O Hf Hf O O Hf O O O O Hf Hf O O Sm Ga O Ga O O O Sm O O Ga O O O O O O Ga Ga Ga", "tags": "10011100110111100111001010010100011010000001010000110001011001111111010121122121211112211111222221211221122211222122111111112222111221221211222211111111111111111111", "positions_angstrom": [[7.954, 6.507, 12.617], [4.109, 6.675, 7.583], [1.584, 4.051, 8.107], [8.477, 8.696, 13.96], [5.862, 5.361, 11.718], [2.425, 4.954, 10.892], [2.352, 7.379, 5.83], [8.678, 5.124, 7.724], [3.556, 1.519, 10.53], [8.986, 3.485, 9.833], [1.629, 8.667, 6.551], [7.222, 5.053, 12.562], [1.942, 8.378, 13.325], [0.978, 9.486, 9.302], [6.356, 8.729, 12.182], [1.655, 8.47, 8.177], [7.398, 9.168, 8.64], [2.45, 9.954, 13.471], [7.255, 7.886, 13.263], [3.917, 10.018, 12.726], [3.836, 0.393, 6.408], [2.869, 3.189, 7.639], [2.976, 5.927, 13.933], [0.127, 3.354, 7.942], [2.721, 7.061, 12.798], [7.943, 5.652, 6.36], [7.91, 9.407, 5.54], [10.384, 0.161, 8.824], [6.96, 10.434, 7.72], [10.489, 9.136, 10.595], [5.672, 6.67, 8.003], [6.789, 10.482, 6.099], [5.194, 10.15, 5.858], [2.33, 10.053, 9.892], [3.997, 7.594, 11.934], [5.534, 3.272, 6.765], [9.464, 10.406, 10.208], [0.074, 8.82, 6.063], [6.182, 8.06, 8.699], [6.534, 6.389, 6.672], [7.602, 4.289, 5.487], [2.514, 9.981, 6.156], [3.943, 3.288, 6.409], [4.834, 9.727, 10.299], [9.007, 8.393, 6.266], [4.797, 9.026, 11.795], [3.984, 0.674, 8.014], [2.973, 6.073, 6.577], [8.116, 2.613, 7.39], [3.692, 1.853, 5.655], [10.49, 3.155, 12.336], [1.549, 4.319, 9.724], [9.042, 3.619, 8.238], [3.614, 4.779, 5.755], [7.008, 1.477, 5.454], [3.732, 5.593, 10.202], [8.846, 6.849, 5.713], [1.718, 6.118, 11.798], [8.035, 3.767, 12.052], [8.65, 8.45, 7.864], [5.913, 5.393, 8.971], [3.746, 0.235, 9.595], [6.209, 7.932, 17.721], [9.221, 2.9, 11.326], [4.212, 2.63, 11.438], [5.201, 4.937, 10.305], [6.677, 4.661, 14.025], [5.173, 3.343, 10.324], [7.038, 2.917, 6.224], [7.979, 9.775, 10.006], [1.665, 5.462, 7.329], [4.905, 2.397, 12.829], [0.553, 6.422, 23.137], [1.647, 6.262, 18.777], [2.797, 4.635, 18.976], [8.194, 8.163, 21.128], [5.473, 1.168, 21.323], [6.723, 2.679, 15.916], [8.238, 2.912, 23.082], [4.103, 10.033, 19.546], [0.548, 2.922, 23.142], [8.046, 0.911, 15.661], [2.567, 8.216, 18.914], [10.626, 6.378, 17.386], [5.571, 5.984, 18.068], [0.546, 9.925, 23.143], [6.946, 4.663, 22.71], [7.974, 8.083, 18.986], [1.567, 10.029, 19.21], [8.97, 1.247, 14.022], [10.514, 6.814, 15.284], [6.892, 9.76, 19.285], [8.194, 4.661, 21.124], [8.238, 9.908, 23.088], [5.473, 4.668, 21.32], [1.696, 8.173, 22.714], [0.223, 1.17, 21.326], [2.635, 1.22, 19.007], [2.944, 8.179, 21.127], [4.052, 2.858, 19.393], [6.232, 7.5, 14.455], [8.194, 1.16, 21.13], [5.473, 8.171, 21.322], [6.96, 6.359, 19.469], [5.147, 2.763, 17.363], [0.221, 8.173, 21.327], [4.358, 2.918, 21.609], [6.944, 8.163, 22.713], [9.385, 3.879, 15.233], [8.72, 7.745, 16.982], [1.694, 1.173, 22.717], [8.243, 6.407, 23.083], [9.609, 2.917, 21.611], [9.009, 2.858, 19.575], [5.797, 2.916, 23.137], [2.989, 9.924, 23.087], [4.116, 4.678, 17.43], [1.505, 3.106, 18.695], [8.206, 4.704, 19.104], [8.081, 1.059, 19.038], [0.184, 3.058, 16.906], [9.491, 4.619, 17.623], [3.799, 8.515, 17.49], [5.321, 9.872, 17.907], [2.944, 4.671, 21.124], [2.994, 6.423, 23.078], [2.991, 2.926, 23.086], [9.611, 6.417, 21.611], [6.317, 1.323, 18.165], [9.011, 1.694, 17.263], [0.901, 8.279, 17.559], [9.607, 9.92, 21.614], [6.942, 1.163, 22.714], [6.787, 9.891, 16.175], [5.8, 6.416, 23.134], [4.361, 6.42, 21.605], [9.461, 6.527, 19.368], [0.223, 4.668, 21.326], [4.109, 6.393, 19.48], [3.902, 0.986, 17.403], [1.698, 4.67, 22.712], [4.356, 9.92, 21.612], [5.796, 9.916, 23.14], [2.944, 1.177, 21.13], [0.663, 4.913, 14.248], [0.175, 1.657, 13.548], [3.851, 2.76, 15.681], [0.272, 10.026, 17.716], [9.249, 1.253, 11.098], [9.389, 9.935, 19.131], [3.027, 3.778, 11.889], [4.465, 4.145, 14.096], [6.443, 4.073, 18.408], [2.685, 10.292, 15.022], [7.013, 7.856, 16.04], [9.791, 10.073, 16.067], [1.27, 1.152, 17.234], [1.114, 2.522, 14.992], [6.901, 5.762, 16.474], [1.215, 4.804, 16.489], [1.341, 0.453, 12.858], [2.601, 1.388, 15.806], [9.701, 8.431, 15.305], [7.649, 4.3, 15.592]]}, "notes_on_the_results": {"known_limit": "Where our DFT code holds a lanthanide's 4f shell in the core, it uses pslibrary's PAW files with an added f projector. That projector was set by agreement with VASP, so a repeat in VASP isn't wholly independent. "}, "run_times": ["melt and quench of 2 cells with the learned potential PET-MAD, 64 runs (164 atoms): 2,119 to 5,181 s each on 4 vCPUs (AMD EPYC, Intel Xeon).", "r²SCAN relaxation in our DFT code, 128 runs (164 atoms): 123 to 855 s each on 16 vCPUs (AMD EPYC, Intel Xeon).", "HSE06 single point in our DFT code, 4 runs (164 atoms): 440 to 937 s each on 16 vCPUs (AMD EPYC, Intel Xeon)."]}